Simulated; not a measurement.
{"property": "XPS core-level shifts at a defect", "host": "In₀.₅Ga₀.₅As, with In and Ga in alternate (001) planes (the real alloy is mostly random)", "formula": "InGaAs2", "space_group": "P-4m2", "defect": "C on a site of As next to Sn on a site of In", "symbol": "C_As–Sn_In(0)", "charge": 0, "series": ["Core-level shifts of C in In₀.₅Ga₀.₅As, with In and Ga in alternate (001) planes (the real alloy is mostly random)", "Core-level shifts of Sn in In₀.₅Ga₀.₅As, with In and Ga in alternate (001) planes (the real alloy is mostly random)", "Core-level shifts of the host's atoms around a guest on a site of As next to Sn on a site of In in In₀.₅Ga₀.₅As, with In and Ga in alternate (001) planes (the real alloy is mostly random)"], "method": "Every value is calculated by DFT, and not measured, in the plane-wave PAW program VASP 6.6.1. The cell has 216 sites, on a lattice from r²SCAN in our DFT code, with one mean-value k-point, a cutoff of 410 eV, a finer grid for the density than usual and the PAW files As_GW, C, Ga_GW, In and Sn_d. The Ga that gets a hole has Ga_d_GW instead, whose d shell is in the valence, both with the hole and without, but not in the relaxation or the table of atoms. The start is the lowest state of this charge in an earlier search of many sites, shapes and spins, in r²SCAN and HSE06. Its relaxation is in the meta-GGA r²SCAN, as a closed shell. That state's bonds, charges and core levels are used to choose at most three atoms, within 5.5 Å of the defect. On that structure, r²SCAN, the screened hybrid HSE06 and the GGA PBEsol give each one's binding energy as the difference of two total energies (ΔSCF), without and with a whole core hole. Its electron leaves the cell, the valence electrons relax, and the atoms and the other core electrons are held. The hole has no spin, and there is no spin–orbit coupling. Such an energy holds a constant of the PAW file, so only its shift is given, from a reference in the same supercell. Our own code aligns each cell with the perfect one by its far atoms' core levels, and takes out the potential of a charged defect's images, as Kumagai and Oba's point charges (Phys. Rev. B 89, 195205) in the crystal's calculated static permittivity. Bader charges are from critic2, with the smooth valence density summed in the whole density's basins, so they can differ from all-electron ones. The warm-ups start from neutral atoms' density, which in a charged cell draws a harmless warning from VASP's mixer (BRMIX).", "definitions": "A positive shift is to a higher binding energy. It's that between two peaks of one sample, with one Fermi level, in the limit of few defects. A defect that moves the Fermi level also moves all the peaks together, which isn't counted. A charged defect's own potential is counted, with no screening by free carriers or by a nearby defect of the other sign. The initial-state part is from the Kohn–Sham core level in the ground state, and the screening part is the rest, which is negative where the electrons screen the hole better than at the reference. The final state is the one that an SCF with a closed shell reached, and there are no satellites, widths or intensities. Few atoms lie beside a dilute defect, so a shift doesn't show that its peak could be seen. A small v is a vacancy.", "lab_check": "This method missed its lab check, whose mark was a mean miss of 25%. On 36 shifts of a host's atom with one or two known bonds changed, r²SCAN's mean miss was 0.63 eV, or 56% of the measured shifts' mean size (59% in HSE06 and 52% in PBEsol). Of the 34 that were measured at 0.3 eV or more, it gave 33 the right sign and 1 almost no shift, but it gave the smaller shift of Si–H in silicon the wrong sign. All are lines of O, C, Si, Ge or As, so no metal's line was checked, and none was measured at a lone defect in a bulk crystal. They are of the same bond at a surface, at an interface or in a film, where its strain, screening and charge differ. Our shift was too large in 13 of the 14 where our defect was charged (mostly O–H), and too small in 15 of the 22 where it was neutral. On 6 shifts between two forms of a guest, mostly in heavily doped or implanted samples, r²SCAN's mean miss was 2.55 eV (89%), with every sign right. Most of that miss is from two shifts in SiO₂ between forms of opposite charge, which it made about 2.5 times too large.", "known_error": "In our tests in r²SCAN, a cell about twice as large moved 35 shifts at 16 charged defects by a mean 0.02 eV (1.5% of their mean size) and at most 0.08, and 12 shifts at 6 neutral ones by a mean 0.04 eV (6%) and at most 0.15, at a deep defect in silicon. A cutoff of 600 eV with harder PAW files for the light elements moved 20 shifts by a mean 0.01 eV (0.7%). Like atoms' core levels in the perfect cells differ by up to 0.04 eV, and mostly by under 0.01, so a shift of under 0.1 eV means little. Searching 61 defects again, with three times the random moves, found a lower state at 7 of their 183 stable charges (4%).", "notes": ["With one k-point, atoms that should be alike beside a deep defect in silicon can differ in their places and shifts, and the most shifted of them is the one given. This host's narrow gap probably gives it the same error."], "lines": [{"line": "C 1s", "atom": "C1", "which": "the defect's own C", "neighbours_in_r²SCAN": "2 Ga at 2.07 Å, 1 Sn at 2.21 Å and 1 In at 2.29 Å", "Bader_charge_in_r²SCAN_e": -1.23, "against": "the line of C_As(-1) in the same crystal", "shift_eV": {"r²SCAN": 0.62, "HSE06": 0.63, "PBEsol": 0.57}, "agreement_between_methods": "The three methods agree on the sign. They span 0.06 eV, or 10% of their mean size.", "parts_in_r²SCAN_eV": {"initial_state": 0.63, "screening": -0.01}, "alignment_and_images_included_in_r²SCAN_eV": 0.17, "reference_sites_in_r²SCAN": [{"neighbours": "2 Ga at 2.03 Å and 2 In at 2.26 Å", "Bader_charge_e": -1.2}]}, {"line": "Sn 3d", "atom": "Sn2", "which": "the defect's own Sn", "neighbours_in_r²SCAN": "1 C at 2.21 Å and 3 As at 2.65 to 2.67 Å", "Bader_charge_in_r²SCAN_e": 0.99, "against": "the line of Sn_In(+1) in the same crystal", "shift_eV": {"r²SCAN": -0.26, "HSE06": -0.26, "PBEsol": -0.23}, "agreement_between_methods": "The three methods agree on the sign. They span 0.03 eV, or 12% of their mean size.", "parts_in_r²SCAN_eV": {"initial_state": -0.32, "screening": 0.06}, "alignment_and_images_included_in_r²SCAN_eV": -0.19, "reference_sites_in_r²SCAN": [{"neighbours": "4 As at 2.62 Å", "Bader_charge_e": 0.81}]}, {"line": "Ga 2p", "atom": "Ga3", "which": "the Ga whose bonds the defect changes most, or one of several such, which is on or near a site of its own, 2.1 Å from the nearest part of the defect", "neighbours_in_r²SCAN": "1 C at 2.07 Å and 3 As at 2.53 to 2.55 Å", "Bader_charge_in_r²SCAN_e": 0.82, "against": "the line of Ga in the perfect crystal", "shift_eV": {"r²SCAN": -0.06, "HSE06": -0.05, "PBEsol": -0.05}, "agreement_between_methods": "The three methods agree that it's within 0.1 eV of zero. They span 0.01 eV.", "parts_in_r²SCAN_eV": {"initial_state": -0.11, "screening": 0.05}, "alignment_and_images_included_in_r²SCAN_eV": -0.01, "reference_sites_in_r²SCAN": [{"neighbours": "4 As at 2.48 Å", "Bader_charge_e": 0.68}]}], "structure_in_r²SCAN": {"shape": "One C lies on a 4-fold site of As, with 2 Ga at 2.07 Å, 1 Sn at 2.21 Å and 1 In at 2.29 Å. One Sn lies 0.35 Å from a 4-fold site of In, with 1 C at 2.21 Å and 3 As at 2.65 to 2.67 Å. Those two atoms are 2.21 Å apart.", "largest_force_eV_per_Å": 0.03, "triplet_above_the_closed_shell_at_this_structure_and_k_point_eV": 1.12, "nearest_and_most_shifted_atoms": {"columns": "atom, x, y and z (Å from the defect's middle), Bader charge (e), and initial-state shift (eV; As 3d, C 1s, Ga 2p, In 3d and Sn 3d) from its own site in the perfect crystal, or for one of the defect's own atoms from its reference. The initial-state shifts of Ga and In are rough here, with the d shell frozen, which has moved them by up to 0.6 eV, or more than their size", "rows": ["C1 0.000 -0.874 0.676 -1.23 +0.63", "Sn2 0.000 0.875 -0.676 +0.99 -0.32", "Ga3 1.724 -0.916 1.829 +0.82 -0.04", "Ga4 -1.724 -0.916 1.829 +0.82 -0.04", "In5 0.000 -2.722 -0.677 +0.81 +0.04", "As6 0.000 3.144 0.690 -0.69 +0.28", "As7 -2.013 1.094 -2.415 -0.69 +0.28", "As8 2.014 1.094 -2.415 -0.69 +0.28", "As9 -2.031 1.079 3.350 -0.70 -0.06", "As10 2.032 1.079 3.350 -0.70 -0.06", "As11 -2.017 -2.944 3.324 -0.70 -0.07", "As12 2.017 -2.944 3.324 -0.70 -0.07", "As13 -4.027 -0.945 0.730 -0.70 -0.08", "As14 4.028 -0.945 0.730 -0.70 -0.08", "As15 0.000 -5.000 0.690 -0.70 -0.05", "Ga16 2.086 3.182 2.077 +0.67 +0.00", "Ga17 -2.035 3.204 -3.816 +0.68 +0.14", "Ga18 2.035 3.204 -3.816 +0.68 +0.14", "In19 0.000 -3.023 4.999 +0.70 -0.10", "Ga20 2.055 -5.070 2.063 +0.67 -0.10", "Ga21 -2.054 -5.070 2.063 +0.67 -0.10"]}, "references": {"C_As(-1)": "One C lies on a 4-fold site of As, with 2 Ga at 2.03 Å and 2 In at 2.26 Å.", "Sn_In(+1)": "One Sn lies on a 4-fold site of In, with 4 As at 2.62 Å."}, "primitive_cell_Å": ["4.1530 0.0000 0.0000", "0.0000 4.1530 0.0000", "0.0000 0.0000 5.9224"], "supercell_matrix": [[3, -3, 0], [3, 3, 0], [0, 0, 3]], "nearest_image_Å": 17.6}, "run_times": ["r²SCAN relaxation in VASP, with core levels and a triplet's single point, 3 runs (216 atoms): 1,628 to 2,960 s each on 16 vCPUs (AMD EPYC, Intel Xeon).", "r²SCAN relaxation of the perfect cell in VASP, with core levels (216 atoms): 1,506 s on 16 vCPUs (AMD EPYC).", "r²SCAN single point in VASP, and its Bader charges in critic2, 4 runs (216 atoms): 728 to 1,553 s each on 16 vCPUs (AMD EPYC, Intel Xeon).", "r²SCAN single points without a core hole and with each, in VASP, from a semilocal warm-up, 6 runs (216 atoms): 770 to 2,873 s each on 16 vCPUs (AMD EPYC, Intel Xeon).", "HSE06 single point without a core hole, in VASP, from a semilocal warm-up, 6 runs (216 atoms): 2,136 to 3,449 s each on 16 vCPUs (AMD EPYC, Intel Xeon).", "HSE06 single point with a core hole, in VASP, from a semilocal warm-up, 7 runs (216 atoms): 2,043 to 3,336 s each on 16 vCPUs (AMD EPYC, Intel Xeon).", "PBEsol single points without a core hole and with each, in VASP, from a semilocal warm-up, 6 runs (216 atoms): 590 to 1,661 s each on 16 vCPUs (AMD EPYC).", "PBEsol single point without a core hole, in VASP, from a semilocal warm-up (216 atoms): 262 s on 16 vCPUs (AMD EPYC)."]}